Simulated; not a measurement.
{"formula": "V3Rh", "space_group": "Immm", "property": "relaxed structure and formation energy", "method": {"name": "r²SCAN", "program": "dft", "known_error": "On magnetic metals in our tests, it missed measured formation enthalpies by 0.08 eV per atom and volumes by 2% on average. Its competing phases and elements may have used any of our builds. Put on one zero, their energies agreed within 0.13 meV per atom in nine of ten, but about one magnetic run in fifty ended in another state."}, "notes": ["A learned potential took the relaxation's first steps, and DFT finished it. No distortion of lower symmetry was looked for, except any that an order of spins or orbitals brings, so the crystal may be unstable against one.", "The hull is built from a list of measured and predicted phases of these elements, in the same method. Most of those were relaxed by a learned potential and then loosely by DFT, which in a few left the potential's cell as it was.", "In our tests the cohesive energies of 22 transition metals missed by 0.4 eV per atom on average, and a compound carries its elements' errors in proportion.", "The states at the Fermi level are averaged over about 0.1 eV.", "A label such as V1 counts that element's sites, in the structure's order.", "The formation energy is relative to bcc V and fcc Rh."], "caution": "Some of these results are doubtful; see the notes after them.", "structure": {"cell": {"a": 2.953, "b": 4.253, "c": 8.439}, "sites": [["V", "2a", 0, 0, 0], ["V", "4j", 0.5, 0, 0.2452], ["Rh", "2c", 0.5, 0.5, 0]], "relaxed_in": "r²SCAN", "before_relaxation": {"source": "a calculated one from the Alexandria database", "space_group": "Immm", "cell": {"a": 2.97, "b": 4.287, "c": 8.473}, "sites": [["V", "2a", 0, 0, 0], ["V", "4j", 0.5, 0, 0.2438], ["Rh", "2c", 0.5, 0.5, 0]]}}, "values": {"formation_energy_eV_per_atom": -0.295, "energy_above_hull_meV_per_atom": 70, "cohesive_energy_eV_per_atom": 5.16, "band_gap_eV": 0.0, "states_at_fermi_level_per_eV_per_atom": 0.82, "unenhanced_sommerfeld_coefficient_mJ_per_K2_per_mol_of_atoms": 1.93, "density_g_per_cm3": 8.01, "volume_Å3_per_atom": 13.25, "magnetic_order": "antiferromagnetic", "kind_of_order_is_decided_in_this_method": false, "net_moment_μB_per_formula_unit": 0.0, "dimensions_of_bonding": 3, "is_polar": false, "nearest_neighbours_Å": {"V–V": 2.54, "V–Rh": 2.59}, "neighbours": {"V1": "10 V (4 at 2.54, 2 at 2.95 and 4 at 3.02 Å) and 4 Rh at 2.59 Å", "V2": "10 V (6 at 2.54 to 2.59 and 4 at 2.95 to 3.02 Å) and 4 Rh (2 at 2.61 and 2 at 2.97 Å)", "Rh": "12 V (4 at 2.59, 4 at 2.61 and 4 at 2.97 Å) and 2 Rh at 2.95 Å"}, "lowest_mixture_of_other_formulas": [{"formula": "V5Rh", "space_group": "Cmmm", "share_of_atoms": 0.75, "formation_energy_eV_per_atom": -0.263, "structure_is_from": "Alexandria"}, {"formula": "VRh", "space_group": "Cmmm", "share_of_atoms": 0.25, "formation_energy_eV_per_atom": -0.442, "structure_is_from": "the Materials Project"}], "energy_above_that_mixture_meV_per_atom": 13}, "measured": ["Measured on V3Rh (Pm-3n): Sommerfeld coefficient 2.51 mJ/(K²·mol of atoms).", "Measured on RhV3 (A15, Pm-3n): band gap 0 eV (a metal, no gap).", "Measured on V3Rh (Pm-3n): volume 13.54 Å³/atom (diffraction)."], "notes_on_the_results": {"notes": ["The crystal lies 70 meV per atom above another structure of this formula, a measured one (COD 1538188) in space group Pm-3n. That structure has a formation energy of −0.365 eV per atom and 13.4 Å³ per atom, and is listed with 8 atoms in its primitive cell. On its own mesh of k-points, that structure's gap is zero in r²SCAN.", "The magnetic order is undecided, since the lowest states are too close to rank with confidence. DFT often gives a metal weak moments that the real one lacks, so this one's may not be real."]}, "run_times": {"relaxation_and_ground_state": ["The learned potential PET-OMat, first guess at the structure, which DFT may not use (4 atoms): 10 s on 4 vCPUs (AMD EPYC).", "r²SCAN single point, 12 runs: from 7 s (4 atoms, 648 k-points, light settings) to 54 s (8 atoms, 324 k-points, spin-polarised, light settings) on 4 vCPUs (Intel Xeon), summing to 4.8 min.", "r²SCAN single point, 7 runs (8 atoms, spin-polarised): from 10 s (384 k-points, light settings) to 23 s (2,048 k-points) on 16 vCPUs, summing to 1.9 min.", "r²SCAN relaxation, 5 runs: from 5 s (4 atoms, 800 k-points, spin-polarised, 7 steps) to 72 s (8 atoms, 2,048 k-points, spin-polarised, 6 steps) on 16 vCPUs, summing to 3.0 min.", "r²SCAN single point with band energies (8 atoms, 2,048 k-points, bands at 366 k-points, spin-polarised): 40 s on 16 vCPUs (Intel Xeon).", "Together these used 1.8 vCPU-hours."]}}